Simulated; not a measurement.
{"formula": "SrCu2S2", "space_group": "Pnma", "property": "effective masses", "method": {"name": "r²SCAN without spin–orbit coupling or phonons, as the bare bands' conductivity masses, averaged over each edge's carriers at 300 K", "program": "Our DFT code and BoltzTraP2 26.3.1", "known_error": "In our tests against HSE06 with spin–orbit coupling, r²SCAN's mean masses were 8% off for the electrons of 12 semiconductors and 13% off for the holes of nine, which were mostly too light."}, "notes": ["A carrier's mass is the harmonic mean over directions.", "The distance to the next band is the least at one k-point, among the states within 0.1 eV of the edge.", "The remaining notes are on the crystal's structure and ground state.", "r²SCAN puts Cu's and Ag's filled d levels too high, so such a compound's gap is typically 0.6 to 1.1 eV too narrow, and can close."], "structure": {"cell": {"a": 9.212, "b": 3.893, "c": 10.034}, "sites": [["Sr", "4c", 0.249, 0.25, 0.1843], ["Cu", "4c", 0.0536, 0.25, 0.9005], ["Cu", "4c", 0.0757, 0.25, 0.4557], ["S", "4c", 0.3298, 0.25, 0.4692], ["S", "4c", 0.4812, 0.25, 0.8228]], "relaxed_in": "r²SCAN", "starting_structure": "a calculated one from the Open Quantum Materials Database"}, "values": {"electron_mass_mₑ": 0.3, "electron_masses_by_direction_mₑ": {"along b": 0.22, "along c": 0.32, "along a": 0.44}, "electron_density_of_states_mass_mₑ": 0.29, "effective_density_of_conduction_states_at_300_K_per_cm3": 3.9e+18, "conduction_bottom_at": "Γ", "distance_to_the_next_conduction_band_eV": 0.34, "hole_mass_mₑ": 0.85, "hole_masses_by_direction_mₑ": {"along b": 0.38, "along c": 2.3, "along a": 2.3}, "hole_density_of_states_mass_mₑ": 1.2, "effective_density_of_valence_states_at_300_K_per_cm3": 3.2e+19, "valence_top_at": "Γ", "distance_to_the_next_valence_band_eV": 0.14}, "ground_state": {"method": "r²SCAN", "program": "our DFT code", "energy_above_hull_meV_per_atom": 12, "magnetic_order": "none"}, "notes_on_the_results": {"notes": ["The remaining notes are on the crystal's structure and ground state.", "An estimate puts this formula's other structure higher. It rests on a stored DFT result in VASP's r²SCAN+rVV10, shifted by a fit to the scale of our DFT code's r²SCAN. Only the shift depends on a structure that a learned potential relaxed."]}, "run_times": {"this_property": ["Our DFT code, r²SCAN single point with band energies, 6 runs (20 atoms, 36 k-points): from 13 s (bands at 36 k-points) to 31 s (bands at 320 k-points) on 16 vCPUs (AMD EPYC), summing to 2.2 min.", "BoltzTraP2, band interpolation and Boltzmann transport (20 atoms, 8 bands, 465 irreducible k-points): 11 s on 4 vCPUs (Intel Xeon).", "Together these used 36 vCPU-minutes."]}}